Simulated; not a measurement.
{"formula": "Zr2Ni2AlBi", "space_group": "I-42d", "property": "Pockels effect", "method": {"name": "r²SCAN perturbation theory for χ⁽²⁾, the Raman tensors, the Born charges and the vibrations at Γ, in a clamped cell at 0 K and at low optical frequency", "program": "The DFT code, with our own scripts for combining those by Veithen, Gonze and Ghosez's formula", "known_error": "The error of these figures isn't known, since our tests against measurement counted no such run."}, "notes": ["If spin–orbit coupling, which this response leaves out, makes the real gap narrower than r²SCAN's is without it, the electrons' response is probably larger, and if it closes or inverts the gap these values don't hold.", "The remaining notes are on the crystal's structure and ground state.", "In an intermetallic compound, boride, carbide or silicide of a transition metal, the gap in r²SCAN can be too wide as well as too narrow."], "caution": "Some of these results are doubtful; see the notes after them.", "structure": {"cell": {"a": 6.09, "c": 12.172}, "sites": [["Zr", "8c", 0, 0, 0.2425], ["Ni", "8d", 0.2361, 0.25, 0.125], ["Al", "4a", 0, 0, 0], ["Bi", "4b", 0, 0, 0.5]], "relaxed_in": "r²SCAN", "starting_structure": "a calculated one from the Open Quantum Materials Database"}, "values": {"largest_r_pm_per_V": null, "largest_n3r_pm_per_V": null, "largest_n3r_over_the_permittivity_along_the_field_pm_per_V": null}, "ground_state": {"method": "r²SCAN", "program": "dft", "energy_above_hull_meV_per_atom": 0, "magnetic_order": "none"}, "notes_on_the_results": {"notes": ["This run failed a check, so its figures are only in these notes, as calculated, and aren't given as values. In r²SCAN the least direct gap is only 0.69 eV, under our limit of 0.7 eV, below which a response of third order depends strongly on the gap, and may not be converged.", "The electrons' response keeps r²SCAN's own gap, which is about 0.7 eV on its k-mesh, though a mesh can miss the band edges. The cell is clamped, as above its acoustic resonances, so the part that a piezoelectric strain adds is left out.", "r in pm/V, with its electrons' and its ions' parts in brackets, and x, y and z along a, b and c: r₄₁ = −2.80 (−3.03, +0.22), r₆₃ = −2.68 (−3.06, +0.39), and symmetry gives the rest.", "The largest coefficient for any polarisation of the light and direction of the field is 3.19 pm/V, for light polarised at θ = 54° from z and φ = 45° from x, and a field at θ = 57° from z and φ = 45° from x. The clamped permittivity along that field is 26.6.", "Of that coefficient, taken as positive, the electrons give +3.50 pm/V and the ions −0.31. The ions' largest parts come from the vibrations at 226 cm⁻¹ (−0.18 pm/V, with its kinetic energy 57% on Zr and 33% on Ni), 236 cm⁻¹ (−0.10 pm/V, with 82% on Ni and 15% on Zr) and 236 cm⁻¹ (−0.09 pm/V, with 48% on Ni and 43% on Zr).", "The electrons' refractive index n at low frequency is 4.541 for light polarised across c and 4.567 along it. A field E changes the refractive index n by −n³rE/2.", "The product n³r reaches 301 pm/V, for about the same light and field as r.", "The ratio of n³r to the clamped permittivity along the field reaches 11.3 pm/V, for about the same light and field as r."]}, "run_times": {"this_property": ["r²SCAN DFPT Raman tensors and χ⁽²⁾ with their ground state (12 atoms, 4×4×4 k-mesh, 7×7×7 k-mesh for the density and further k-points of its own for the field's response): 8.7 min on 16 vCPUs (AMD EPYC).", "r²SCAN DFPT Γ-point phonons, permittivity and Born charges with their ground state (12 atoms, 200 k-points, further k-points of its own for the field's response): 1.8 min on 16 vCPUs (AMD EPYC).", "Together these used 2.8 vCPU-hours."]}}